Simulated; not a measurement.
{"formula": "Sr5Zn", "space_group": "C2/m", "property": "electric field gradients and quadrupole couplings", "method": {"name": "r²SCAN", "program": "dft", "known_error": "These runs use the DFT code's usual PAW data, as the ground state did."}, "notes": ["The gradients are for atoms at rest. Vzz is the tensor's principal value of largest size. A coupling is the size of eQVzz/h, for the isotope's tabulated quadrupole moment Q (Stone, IAEA, INDC(NDS)-0833, 2021). A site's number counts its element's sites in the structure's order.", "The remaining notes are on the crystal's structure and ground state.", "r²SCAN can give a metal moments that are too large, or that the real one lacks, and can choose the wrong order."], "caution": "Some of these results are doubtful; see the notes after them.", "values": {"sites": {"Sr1": {"Vzz_1e21_V_per_m2": -1.42, "asymmetry": 0.68, "isotope": "87Sr", "quadrupole_coupling_size_MHz": 10.5, "highest_NQR_line_MHz": 1.68}, "Sr2": {"Vzz_1e21_V_per_m2": 1.03, "asymmetry": 0.52, "isotope": "87Sr", "quadrupole_coupling_size_MHz": 7.6, "highest_NQR_line_MHz": 1.24}, "Sr3": {"Vzz_1e21_V_per_m2": 3.39, "asymmetry": 0.42, "isotope": "87Sr", "quadrupole_coupling_size_MHz": 25.0, "highest_NQR_line_MHz": 4.1}, "Zn": {"Vzz_1e21_V_per_m2": 1.48, "asymmetry": 0.89, "Vzz_axis": "at 39° to its shortest bond (to Sr)", "isotope": "67Zn", "quadrupole_coupling_size_MHz": 4.38, "highest_NQR_line_MHz": 1.18}}}, "structure": {"cell": {"a": 14.434, "b": 4.135, "c": 10.365, "beta": 113.29}, "sites": [["Sr", "2a", 0, 0, 0], ["Sr", "4i", 0.3309, 0, 0.2194], ["Sr", "4i", 0.3757, 0, 0.6232], ["Zn", "2c", 0, 0, 0.5]], "relaxed_in": "r²SCAN", "starting_structure": "a calculated one from the Alexandria database"}, "ground_state": {"method": "r²SCAN", "program": "dft", "energy_above_hull_meV_per_atom": null, "magnetic_order": "ferromagnetic"}, "notes_on_the_results": {"notes": ["At Sr1, Sr2 and Sr3, a coarser mesh of k-points may change the gradient by up to a quarter, or by 0.04 × 10²¹ V/m² where it is small.", "The gradients are those of the magnetic state, whose order, uneven filling of the orbitals or slight distortion can give a site a gradient or an asymmetry that the structure's symmetry forbids. Where it makes a site's atoms differ, the largest is given. Vzz runs from −0.83 to +1.03 at Sr2. An NQR line leaves out the hyperfine field of that order, which would split it.", "Where the asymmetry is near 1, Vzz's sign and axis say little.", "The remaining notes are on the crystal's structure and ground state.", "A distortion to a lower symmetry shifts atoms by up to 0.03 Å, which is averaged out in the structure that is given.", "We don't give the energy above the hull, which is in doubt."]}, "run_times": {"this_property": ["r²SCAN single point with electric field gradients (6 atoms, 1,470 k-points, spin-polarised): 12 min on 16 vCPUs (Intel Xeon).", "r²SCAN single point with electric field gradients on a coarser k-mesh as a check (6 atoms, 735 k-points, spin-polarised): 6.3 min on 16 vCPUs (Intel Xeon).", "Together these used 4.8 vCPU-hours."]}}